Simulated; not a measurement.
{"material": "amorphous In₂Ti₂O₇ on Ge₇Sn", "family": "amorphous insulators on silicon, germanium and other cubic channels", "design": {"channel": "Ge7Sn", "host": "In", "guest": "Ti", "share": 0.5, "nitrogen": 0}, "what": "one periodic stack of amorphous In₂Ti₂O₇ and Ge₇Sn(001), with two interfaces", "formula": "In26Sn12Ti26Ge76O107", "method": "A stack is periodic, with two abrupt interfaces on Ge₇Sn(001), and has no native oxide, interlayer, hydrogen or fixed charge. The insulator has just enough extra anions to take the electrons of the faces' cut bonds. The channel is an unstrained, ordered cell of eight atoms, and not a random alloy. The insulator was melted and quenched between the faces by the learned potential PET-MAD, with every mass set to 25 u, under restraints that keep the channel whole, its back bonds free of anions, the anions apart and the film unpolarised. Then r²SCAN relaxed it for up to about eight steps at one k-point, with the channel's inner planes held, and lined up the two sides by the potentials at their atoms. The insulator's edges are medians over 6 cells of the glass alone, which PET-MAD quenched and r²SCAN relaxed. They are from PBE0 with 1/ε∞ of exact exchange, in one snapshot of PET-MAD's zero-point and 300 K vibrations. The channel's edges are HSE06's at r²SCAN's lattice, with the valence edge raised as spin–orbit coupling raises r²SCAN's. The code is our DFT code, but for the channel's lattice and spin–orbit shift and the glass's ε∞, which are VASP's.", "check_against_measurements": {"summary": "This method failed its check, against internal photoemission from one group on 12 channels and photoemission from seven groups on silicon. Between channels, a change in the insulator's conduction edge over the channel's valence edge was 0.68 eV off (root mean square), where 0.5 was allowed and predicting no change gives 0.70. A change of insulator was 0.69 eV off for electrons, against 0.64, and 0.87 for holes, against 0.92. Without silica, both were about twice as far off as predicting no change. Against internal photoemission, the conduction edges of insulators other than silica lay 0.5 eV too low on silicon, on average, and 0.5 eV too high on germanium. Barriers for holes were 0.7 eV too high on average, and Al₂O₃'s and HfO₂'s on silicon 0.9 to 2.3 eV too high. Nine of the alloy channels weren't compared, SiGe among them. The channel's gap, which the barrier for electrons subtracts, is unchecked, as are the density, the permittivity and the bonds.", "properties": {}}, "caveats": ["The potential feels no long-range field, and it sets where the ions near the interface end up, and so the interface's dipole. Melting eight pairs again in r²SCAN moved their mean barriers by up to 0.7 eV, and the standard errors leave that out.", "A stack has a gap if r²SCAN gives it over 0.3 eV at its one k-point. The others are averaged in, and the mean is unsound if they are the majority.", "By our own rule, a cell is partly crystallised if its cations' strongest Bragg peak is over half a perfect crystal's. Glassy ones have 0.15 to 0.4 of it, and some lie between.", "The hybrid's gaps of these glasses can miss those of real films by about 2 eV either way. Silica's is 9.9 eV against a measured 8.9 (Afanas'ev and Stesmans, 2000)."], "caution": "Some of these results are doubtful; see the notes after them.", "this_stack": {"electron_barrier_ev": 0.862, "hole_barrier_ev": 3.522, "r2scan_gap_at_one_k_point_ev": 0.589}, "mean_of_all_stacks": {"electron_barrier_ev": 0.97, "hole_barrier_ev": 3.413, "percent_with_a_gap": 90.0}, "partly_crystallised": false, "strongest_bragg_peak_of_the_cations": 0.21, "mean_atom_of_the_channel_faces": {"bonds_to_insulator_anions": 2.125, "bonds_to_insulator_cations": 0.0, "bonds_along_the_face": 0.0, "share_with_under_four_bonds": 0.0}, "largest_force_left_ev_angstrom": 0.091, "quench_ps": 15.3, "structure_from_learned_potential": {"lattice_angstrom": [[11.592, 0.0, 0.0], [0.0, 11.592, 0.0], [0.0, 0.0, 32.709]], "sites_fractional": [["Ge", 0.9822, 0.9751, 0.4485], ["Ge", 0.2669, 0.2576, 0.4436], ["Ge", 0.988, 0.4407, 0.4447], ["Ge", 0.2244, 0.7375, 0.4517], ["Ge", 0.5638, 0.0102, 0.4453], ["Ge", 0.7374, 0.3315, 0.465], ["Ge", 0.4626, 0.4643, 0.4451], ["Ge", 0.7708, 0.7671, 0.4454], ["Ge", 0.1382, 0.3681, 0.3978], ["Sn", 0.3879, 0.1046, 0.4048], ["Ge", 0.1176, 0.8681, 0.402], ["Sn", 0.3749, 0.6355, 0.4037], ["Ge", 0.6144, 0.3694, 0.4019], ["Sn", 0.8865, 0.1457, 0.4065], ["Ge", 0.6445, 0.8727, 0.3969], ["Sn", 0.8817, 0.6089, 0.4049], ["Ge", 0.0106, 0.2556, 0.3535], ["Ge", 0.2442, 0.9916, 0.3574], ["Ge", 0.9993, 0.7463, 0.3559], ["Ge", 0.2507, 0.504, 0.3555], ["Ge", 0.4993, 0.2435, 0.3557], ["Ge", 0.7556, 0.0083, 0.3554], ["Ge", 0.5078, 0.7571, 0.3556], ["Ge", 0.7423, 0.494, 0.3571], ["Ge", 0.125, 0.125, 0.3116], ["Ge", 0.375, 0.375, 0.3116], ["Ge", 0.125, 0.625, 0.3116], ["Ge", 0.375, 0.875, 0.3116], ["Ge", 0.625, 0.125, 0.3116], ["Ge", 0.875, 0.375, 0.3116], ["Ge", 0.625, 0.625, 0.3116], ["Ge", 0.875, 0.875, 0.3116], ["Ge", 0.0041, 0.9959, 0.2687], ["Ge", 0.2459, 0.2541, 0.2687], ["Ge", 0.0041, 0.4959, 0.2687], ["Ge", 0.2459, 0.7541, 0.2687], ["Ge", 0.5041, 0.9959, 0.2687], ["Ge", 0.7459, 0.2541, 0.2687], ["Ge", 0.5041, 0.4959, 0.2687], ["Ge", 0.7459, 0.7541, 0.2687], ["Ge", 0.125, 0.375, 0.223], ["Sn", 0.375, 0.125, 0.223], ["Ge", 0.125, 0.875, 0.223], ["Sn", 0.375, 0.625, 0.223], ["Ge", 0.625, 0.375, 0.223], ["Sn", 0.875, 0.125, 0.223], ["Ge", 0.625, 0.875, 0.223], ["Sn", 0.875, 0.625, 0.223], ["Ge", 0.0041, 0.2541, 0.1772], ["Ge", 0.2459, 0.9959, 0.1772], ["Ge", 0.0041, 0.7541, 0.1772], ["Ge", 0.2459, 0.4959, 0.1772], ["Ge", 0.5041, 0.2541, 0.1772], ["Ge", 0.7459, 0.9959, 0.1772], ["Ge", 0.5041, 0.7541, 0.1772], ["Ge", 0.7459, 0.4959, 0.1772], ["Ge", 0.125, 0.125, 0.1344], ["Ge", 0.375, 0.375, 0.1344], ["Ge", 0.125, 0.625, 0.1344], ["Ge", 0.375, 0.875, 0.1344], ["Ge", 0.625, 0.125, 0.1344], ["Ge", 0.875, 0.375, 0.1344], ["Ge", 0.625, 0.625, 0.1344], ["Ge", 0.875, 0.875, 0.1344], ["Ge", 0.9999, 0.0002, 0.0892], ["Ge", 0.2591, 0.242, 0.0934], ["Ge", 0.0013, 0.4976, 0.0926], ["Ge", 0.2489, 0.7585, 0.0884], ["Ge", 0.5076, 0.9889, 0.0889], ["Ge", 0.7516, 0.252, 0.0905], ["Ge", 0.5013, 0.4977, 0.0916], ["Ge", 0.7476, 0.7545, 0.0878], ["Ge", 0.1346, 0.3719, 0.0564], ["Sn", 0.3483, 0.0852, 0.0434], ["Ge", 0.122, 0.8836, 0.0422], ["Sn", 0.3857, 0.633, 0.0426], ["Ge", 0.6177, 0.3676, 0.0492], ["Sn", 0.8736, 0.1255, 0.0391], ["Ge", 0.6328, 0.8784, 0.0367], ["Sn", 0.8754, 0.6183, 0.0424], ["Ge", 0.0386, 0.2551, 0.0059], ["Ge", 0.1687, 0.0086, 0.9783], ["Ge", 0.9858, 0.7703, 0.9987], ["Ge", 0.2253, 0.5064, 0.0098], ["Ge", 0.507, 0.2182, 0.0103], ["Ge", 0.7212, 0.0367, 0.9873], ["Ge", 0.5338, 0.7244, 0.9896], ["Ge", 0.7192, 0.5001, 0.001], ["Ti", 0.4358, 0.7191, 0.8056], ["O", 0.1074, 0.5973, 0.9961], ["O", 0.6321, 0.994, 0.7549], ["O", 0.7466, 0.1438, 0.5974], ["In", 0.7192, 0.0949, 0.5282], ["O", 0.6427, 0.452, 0.6445], ["O", 0.8598, 0.8868, 0.4584], ["O", 0.9181, 0.4881, 0.6536], ["In", 0.0604, 0.4969, 0.6906], ["O", 0.4183, 0.6214, 0.7629], ["O", 0.4798, 0.8583, 0.786], ["O", 0.0697, 0.6991, 0.8429], ["O", 0.142, 0.618, 0.4686], ["O", 0.8288, 0.4659, 0.7874], ["O", 0.3922, 0.7867, 0.8635], ["Ti", 0.1837, 0.0186, 0.8439], ["In", 0.076, 0.2118, 0.6881], ["In", 0.932, 0.5284, 0.8382], ["In", 0.7244, 0.7677, 0.6715], ["In", 0.1523, 0.3475, 0.5721], ["O", 0.0024, 0.4592, 0.4986], ["Ti", 0.6473, 0.579, 0.6044], ["Ti", 0.7758, 0.4809, 0.6755], ["O", 0.6512, 0.1423, 0.6746], ["O", 0.0684, 0.026, 0.9362], ["O", 0.2543, 0.6451, 0.9005], ["In", 0.8679, 0.4106, 0.5417], ["O", 0.465, 0.7583, 0.9408], ["Ti", 0.3157, 0.4009, 0.6903], ["O", 0.7325, 0.1259, 0.8491], ["O", 0.4749, 0.3145, 0.8849], ["In", 0.9218, 0.9121, 0.9263], ["O", 0.2458, 0.8289, 0.6237], ["O", 0.6197, 0.6856, 0.8023], ["O", 0.2847, 0.3985, 0.7453], ["Ti", 0.1722, 0.0186, 0.7536], ["Ti", 0.2516, 0.8031, 0.5525], ["O", 0.5637, 0.6918, 0.6444], ["Ti", 0.1259, 0.6533, 0.7787], ["Ti", 0.3654, 0.3732, 0.9325], ["O", 0.4128, 0.2791, 0.6745], ["O", 0.3276, 0.0335, 0.7264], ["O", 0.6205, 0.77, 0.7248], ["In", 0.4529, 0.0392, 0.7723], ["O", 0.7497, 0.596, 0.7108], ["In", 0.1066, 0.5903, 0.933], ["O", 0.7833, 0.4183, 0.961], ["O", 0.1473, 0.9227, 0.5569], ["O", 0.921, 0.2421, 0.898], ["O", 0.4781, 0.1498, 0.8231], ["O", 0.0923, 0.6214, 0.6454], ["O", 0.6768, 0.9164, 0.6378], ["O", 0.6076, 0.1404, 0.9799], ["O", 0.9837, 0.7914, 0.6019], ["O", 0.7669, 0.2658, 0.5136], ["In", 0.6725, 0.5397, 0.7674], ["Ti", 0.3703, 0.2216, 0.8581], ["Ti", 0.9552, 0.6454, 0.6149], ["O", 0.7849, 0.941, 0.5394], ["O", 0.5276, 0.5128, 0.4906], ["O", 0.3807, 0.7797, 0.6894], ["Ti", 0.6567, 0.8381, 0.7739], ["O", 0.083, 0.5069, 0.7991], ["In", 0.5938, 0.4568, 0.8739], ["O", 0.7664, 0.3616, 0.7131], ["In", 0.6356, 0.2248, 0.8075], ["O", 0.7552, 0.8299, 0.9033], ["O", 0.4657, 0.016, 0.6368], ["O", 0.1549, 0.1594, 0.566], ["Ti", 0.7198, 0.0974, 0.726], ["O", 0.1798, 0.0967, 0.6544], ["O", 0.8943, 0.8923, 0.9893], ["O", 0.2584, 0.725, 0.8025], ["O", 0.0172, 0.3317, 0.9592], ["O", 0.2796, 0.0198, 0.7991], ["In", 0.2326, 0.7003, 0.6705], ["O", 0.9075, 0.9655, 0.8636], ["O", 0.4111, 0.8403, 0.568], ["Ti", 0.9348, 0.8761, 0.7272], ["O", 0.0098, 0.3602, 0.7297], ["In", 0.585, 0.3117, 0.6965], ["O", 0.0311, 0.0094, 0.4983], ["O", 0.1005, 0.1482, 0.8557], ["O", 0.5669, 0.0547, 0.5655], ["O", 0.97, 0.2863, 0.8056], ["O", 0.2447, 0.4579, 0.9576], ["O", 0.4542, 0.5075, 0.9217], ["O", 0.3346, 0.0465, 0.525], ["Ti", 0.4346, 0.6478, 0.897], ["O", 0.4339, 0.3061, 0.9737], ["O", 0.1612, 0.1687, 0.9852], ["O", 0.3478, 0.5429, 0.6718], ["O", 0.0724, 0.973, 0.7993], ["O", 0.5372, 0.4669, 0.7285], ["O", 0.881, 0.3109, 0.4404], ["O", 0.1745, 0.3613, 0.6703], ["Ti", 0.0631, 0.6187, 0.5207], ["Ti", 0.6297, 0.0531, 0.6244], ["Ti", 0.8781, 0.384, 0.9178], ["O", 0.6718, 0.8806, 0.8355], ["Ti", 0.4608, 0.9685, 0.5374], ["O", 0.4276, 0.5728, 0.8415], ["O", 0.761, 0.4743, 0.4849], ["O", 0.8415, 0.6842, 0.8411], ["In", 0.4134, 0.4486, 0.789], ["O", 0.5882, 0.4063, 0.8104], ["O", 0.0131, 0.7541, 0.766], ["Ti", 0.706, 0.7405, 0.8614], ["O", 0.1836, 0.195, 0.4823], ["O", 0.7761, 0.4305, 0.8764], ["Ti", 0.876, 0.334, 0.7605], ["O", 0.134, 0.1708, 0.7473], ["O", 0.8432, 0.01, 0.7155], ["O", 0.5249, 0.9296, 0.4893], ["O", 0.7228, 0.4974, 0.5628], ["O", 0.9224, 0.205, 0.661], ["In", 0.3939, 0.9308, 0.9084], ["O", 0.7897, 0.1974, 0.7675], ["O", 0.6997, 0.7075, 0.4883], ["O", 0.6641, 0.1107, 0.4649], ["O", 0.1594, 0.6145, 0.7253], ["O", 0.6315, 0.6086, 0.9771], ["O", 0.3002, 0.3191, 0.8194], ["Ti", 0.2152, 0.7449, 0.8586], ["O", 0.8981, 0.7905, 0.6858], ["In", 0.0999, 0.2071, 0.9182], ["O", 0.772, 0.0321, 0.9354], ["O", 0.967, 0.5608, 0.5682], ["O", 0.9678, 0.0295, 0.5993], ["O", 0.1799, 0.8875, 0.8759], ["O", 0.1865, 0.6643, 0.554], ["Ti", 0.8997, 0.1691, 0.6086], ["O", 0.0178, 0.7518, 0.944], ["In", 0.1127, 0.9512, 0.6221], ["O", 0.3633, 0.3616, 0.4656], ["In", 0.3509, 0.1074, 0.6703], ["In", 0.4891, 0.6388, 0.7028], ["O", 0.5729, 0.6418, 0.5617], ["O", 0.9506, 0.2898, 0.577], ["O", 0.2625, 0.2805, 0.9036], ["In", 0.9465, 0.8347, 0.8212], ["O", 0.5658, 0.2007, 0.7476], ["O", 0.3155, 0.0739, 0.8752], ["Ti", 0.1762, 0.0799, 0.5229], ["Ti", 0.6978, 0.9873, 0.8823], ["In", 0.9483, 0.8955, 0.5471], ["O", 0.603, 0.6383, 0.8852], ["O", 0.9907, 0.4935, 0.8981], ["O", 0.3066, 0.9713, 0.9608], ["In", 0.4427, 0.8348, 0.6324], ["O", 0.5571, 0.9935, 0.8989], ["O", 0.7835, 0.6462, 0.6251], ["O", 0.8183, 0.851, 0.7716], ["O", 0.2726, 0.8098, 0.4966], ["Ti", 0.6488, 0.5796, 0.5153], ["In", 0.1425, 0.3295, 0.7849], ["O", 0.0858, 0.9344, 0.7162], ["O", 0.9854, 0.7429, 0.5131], ["In", 0.9155, 0.1453, 0.8436]]}, "structure_after_r2scan": {"lattice_angstrom": [[11.592, 0.0, 0.0], [0.0, 11.592, 0.0], [0.0, 0.0, 32.709]], "sites_fractional": [["Ge", 0.975, 0.978, 0.4454], ["Ge", 0.2642, 0.2636, 0.444], ["Ge", 0.985, 0.4425, 0.4429], ["Ge", 0.2168, 0.7353, 0.4495], ["Ge", 0.5565, 0.0053, 0.4436], ["Ge", 0.7338, 0.3391, 0.4632], ["Ge", 0.4615, 0.4676, 0.4438], ["Ge", 0.769, 0.7691, 0.4452], ["Ge", 0.1358, 0.3692, 0.3976], ["Sn", 0.3822, 0.1064, 0.4062], ["Ge", 0.1136, 0.8693, 0.4006], ["Sn", 0.3707, 0.6362, 0.4025], ["Ge", 0.6114, 0.3715, 0.4006], ["Sn", 0.8798, 0.1472, 0.4043], ["Ge", 0.6428, 0.871, 0.3961], ["Sn", 0.8796, 0.6112, 0.4054], ["Ge", 0.0095, 0.2555, 0.3529], ["Ge", 0.2441, 0.9922, 0.3567], ["Ge", 0.9975, 0.7454, 0.3551], ["Ge", 0.2488, 0.5023, 0.3545], ["Ge", 0.4968, 0.2419, 0.3556], ["Ge", 0.7543, 0.0068, 0.3546], ["Ge", 0.5066, 0.7562, 0.3547], ["Ge", 0.7426, 0.4955, 0.3566], ["Ge", 0.125, 0.125, 0.3116], ["Ge", 0.375, 0.375, 0.3116], ["Ge", 0.125, 0.625, 0.3116], ["Ge", 0.375, 0.875, 0.3116], ["Ge", 0.625, 0.125, 0.3116], ["Ge", 0.875, 0.375, 0.3116], ["Ge", 0.625, 0.625, 0.3116], ["Ge", 0.875, 0.875, 0.3116], ["Ge", 0.0041, 0.9959, 0.2687], ["Ge", 0.2459, 0.2541, 0.2687], ["Ge", 0.0041, 0.4959, 0.2687], ["Ge", 0.2459, 0.7541, 0.2687], ["Ge", 0.5041, 0.9959, 0.2687], ["Ge", 0.7459, 0.2541, 0.2687], ["Ge", 0.5041, 0.4959, 0.2687], ["Ge", 0.7459, 0.7541, 0.2687], ["Ge", 0.125, 0.375, 0.223], ["Sn", 0.375, 0.125, 0.223], ["Ge", 0.125, 0.875, 0.223], ["Sn", 0.375, 0.625, 0.223], ["Ge", 0.625, 0.375, 0.223], ["Sn", 0.875, 0.125, 0.223], ["Ge", 0.625, 0.875, 0.223], ["Sn", 0.875, 0.625, 0.223], ["Ge", 0.0041, 0.2541, 0.1772], ["Ge", 0.2459, 0.9959, 0.1772], ["Ge", 0.0041, 0.7541, 0.1772], ["Ge", 0.2459, 0.4959, 0.1772], ["Ge", 0.5041, 0.2541, 0.1772], ["Ge", 0.7459, 0.9959, 0.1772], ["Ge", 0.5041, 0.7541, 0.1772], ["Ge", 0.7459, 0.4959, 0.1772], ["Ge", 0.125, 0.125, 0.1344], ["Ge", 0.375, 0.375, 0.1344], ["Ge", 0.125, 0.625, 0.1344], ["Ge", 0.375, 0.875, 0.1344], ["Ge", 0.625, 0.125, 0.1344], ["Ge", 0.875, 0.375, 0.1344], ["Ge", 0.625, 0.625, 0.1344], ["Ge", 0.875, 0.875, 0.1344], ["Ge", 0.9967, 0.0017, 0.0891], ["Ge", 0.2602, 0.2406, 0.0934], ["Ge", 0.0007, 0.4983, 0.0931], ["Ge", 0.2453, 0.7625, 0.0883], ["Ge", 0.5031, 0.9934, 0.089], ["Ge", 0.7479, 0.255, 0.091], ["Ge", 0.4992, 0.4993, 0.0926], ["Ge", 0.746, 0.7551, 0.0879], ["Ge", 0.1336, 0.3713, 0.0574], ["Sn", 0.3439, 0.085, 0.0424], ["Ge", 0.1122, 0.8816, 0.0416], ["Sn", 0.3795, 0.631, 0.0435], ["Ge", 0.6113, 0.3681, 0.0497], ["Sn", 0.8697, 0.1301, 0.0391], ["Ge", 0.6288, 0.8804, 0.0375], ["Sn", 0.8709, 0.6149, 0.0427], ["Ge", 0.0319, 0.2618, 0.0066], ["Ge", 0.1598, 0.0108, 0.98], ["Ge", 0.9743, 0.7699, 0.9996], ["Ge", 0.2197, 0.5063, 0.0105], ["Ge", 0.5015, 0.2196, 0.0118], ["Ge", 0.7153, 0.0385, 0.9893], ["Ge", 0.5299, 0.7236, 0.9935], ["Ge", 0.7129, 0.4996, 0.0029], ["Ti", 0.4219, 0.7159, 0.8073], ["O", 0.1035, 0.5988, 0.9974], ["O", 0.6141, 0.0005, 0.756], ["O", 0.735, 0.1467, 0.5967], ["In", 0.7081, 0.0994, 0.5255], ["O", 0.6284, 0.4526, 0.6448], ["O", 0.8573, 0.8886, 0.4595], ["O", 0.9082, 0.4858, 0.6529], ["In", 0.0483, 0.5086, 0.6907], ["O", 0.4012, 0.6281, 0.7627], ["O", 0.4684, 0.8587, 0.7886], ["O", 0.0544, 0.7067, 0.8439], ["O", 0.1375, 0.6155, 0.4675], ["O", 0.8145, 0.4699, 0.7867], ["O", 0.3799, 0.7878, 0.8658], ["Ti", 0.1658, 0.0212, 0.844], ["In", 0.0657, 0.2244, 0.688], ["In", 0.9136, 0.5299, 0.8391], ["In", 0.7096, 0.7708, 0.6708], ["In", 0.145, 0.3349, 0.568], ["O", 0.9987, 0.4567, 0.4972], ["Ti", 0.6329, 0.5782, 0.6035], ["Ti", 0.7656, 0.4882, 0.6742], ["O", 0.6358, 0.1472, 0.6734], ["O", 0.0559, 0.0263, 0.9382], ["O", 0.2414, 0.6462, 0.9019], ["In", 0.8608, 0.4098, 0.5402], ["O", 0.4557, 0.7538, 0.9448], ["Ti", 0.3018, 0.4125, 0.6896], ["O", 0.7191, 0.1287, 0.8487], ["O", 0.4625, 0.3179, 0.8837], ["In", 0.9113, 0.9132, 0.9278], ["O", 0.2342, 0.8463, 0.6218], ["O", 0.6066, 0.6886, 0.8018], ["O", 0.2699, 0.4072, 0.7446], ["Ti", 0.1566, 0.0266, 0.7539], ["Ti", 0.2441, 0.7999, 0.5497], ["O", 0.5488, 0.6971, 0.6441], ["Ti", 0.1099, 0.661, 0.7796], ["Ti", 0.357, 0.3734, 0.9332], ["O", 0.4027, 0.2931, 0.6743], ["O", 0.3158, 0.0429, 0.7279], ["O", 0.6061, 0.7754, 0.7245], ["In", 0.4349, 0.0346, 0.7753], ["O", 0.7434, 0.6006, 0.7109], ["In", 0.0942, 0.5879, 0.9347], ["O", 0.7703, 0.4173, 0.9614], ["O", 0.1366, 0.9162, 0.5521], ["O", 0.9067, 0.245, 0.8984], ["O", 0.4616, 0.157, 0.8212], ["O", 0.0739, 0.6358, 0.6458], ["O", 0.6642, 0.9212, 0.6373], ["O", 0.604, 0.1436, 0.9815], ["O", 0.9459, 0.7806, 0.5952], ["O", 0.7549, 0.2706, 0.5117], ["In", 0.6604, 0.5453, 0.7665], ["Ti", 0.3535, 0.2298, 0.8578], ["Ti", 0.9385, 0.642, 0.6124], ["O", 0.7829, 0.9526, 0.5393], ["O", 0.5241, 0.5191, 0.4895], ["O", 0.3635, 0.7914, 0.6889], ["Ti", 0.6403, 0.8415, 0.7744], ["O", 0.0652, 0.515, 0.7993], ["In", 0.5799, 0.463, 0.8732], ["O", 0.7568, 0.3674, 0.7121], ["In", 0.6211, 0.2284, 0.8068], ["O", 0.7442, 0.8317, 0.9042], ["O", 0.4533, 0.0232, 0.6358], ["O", 0.1639, 0.1397, 0.5672], ["Ti", 0.6992, 0.1051, 0.7258], ["O", 0.1815, 0.1185, 0.656], ["O", 0.8792, 0.8882, 0.99], ["O", 0.2439, 0.7252, 0.8047], ["O", 0.0057, 0.3376, 0.9598], ["O", 0.2618, 0.0098, 0.7991], ["In", 0.2089, 0.7235, 0.6706], ["O", 0.8929, 0.9697, 0.8647], ["O", 0.4024, 0.8405, 0.5669], ["Ti", 0.918, 0.8866, 0.7276], ["O", 0.9974, 0.3694, 0.7296], ["In", 0.5751, 0.3234, 0.6947], ["O", 0.0335, 0.0125, 0.4941], ["O", 0.0873, 0.1535, 0.8573], ["O", 0.5563, 0.053, 0.5631], ["O", 0.9564, 0.2907, 0.805], ["O", 0.2368, 0.457, 0.9582], ["O", 0.4444, 0.5088, 0.9214], ["O", 0.3292, 0.0366, 0.5172], ["Ti", 0.4229, 0.6547, 0.9013], ["O", 0.4292, 0.3068, 0.9734], ["O", 0.1502, 0.1728, 0.9843], ["O", 0.3293, 0.5556, 0.6722], ["O", 0.052, 0.9884, 0.7999], ["O", 0.525, 0.4769, 0.7282], ["O", 0.8779, 0.3183, 0.4399], ["O", 0.161, 0.375, 0.6693], ["Ti", 0.0562, 0.6156, 0.519], ["Ti", 0.6181, 0.0571, 0.6229], ["Ti", 0.8654, 0.3865, 0.9185], ["O", 0.6614, 0.8836, 0.8361], ["Ti", 0.4562, 0.962, 0.5343], ["O", 0.4167, 0.5746, 0.8409], ["O", 0.7565, 0.48, 0.4851], ["O", 0.8266, 0.6877, 0.8403], ["In", 0.4003, 0.4532, 0.7884], ["O", 0.5753, 0.4103, 0.8097], ["O", 0.9993, 0.7653, 0.7675], ["Ti", 0.6934, 0.7452, 0.8625], ["O", 0.1834, 0.2095, 0.4861], ["O", 0.7639, 0.4376, 0.8763], ["Ti", 0.8619, 0.3388, 0.7598], ["O", 0.1221, 0.1799, 0.7473], ["O", 0.8258, 0.019, 0.7164], ["O", 0.5228, 0.9197, 0.4876], ["O", 0.7147, 0.4993, 0.5632], ["O", 0.9163, 0.2054, 0.6585], ["In", 0.3785, 0.9391, 0.9064], ["O", 0.7759, 0.2028, 0.7674], ["O", 0.6974, 0.7128, 0.4889], ["O", 0.6496, 0.111, 0.4639], ["O", 0.1432, 0.6285, 0.7259], ["O", 0.6266, 0.6099, 0.9791], ["O", 0.2843, 0.3274, 0.8193], ["Ti", 0.1995, 0.746, 0.8604], ["O", 0.8804, 0.7999, 0.6869], ["In", 0.0869, 0.2084, 0.9198], ["O", 0.761, 0.0325, 0.9363], ["O", 0.9599, 0.5544, 0.5661], ["O", 0.9645, 0.0292, 0.5981], ["O", 0.1679, 0.8916, 0.8763], ["O", 0.1778, 0.6628, 0.5538], ["Ti", 0.8906, 0.1656, 0.6066], ["O", 0.0056, 0.75, 0.9448], ["In", 0.1351, 0.9982, 0.6119], ["O", 0.3614, 0.3675, 0.465], ["In", 0.3519, 0.1191, 0.6736], ["In", 0.4699, 0.6491, 0.7027], ["O", 0.5642, 0.6448, 0.561], ["O", 0.9457, 0.2821, 0.5736], ["O", 0.2522, 0.2815, 0.9039], ["In", 0.9286, 0.8403, 0.8218], ["O", 0.5597, 0.211, 0.7452], ["O", 0.3016, 0.0789, 0.8728], ["Ti", 0.1755, 0.0779, 0.518], ["Ti", 0.6876, 0.9922, 0.8834], ["In", 0.943, 0.8953, 0.5443], ["O", 0.5875, 0.6449, 0.8855], ["O", 0.9777, 0.4955, 0.8984], ["O", 0.2923, 0.9683, 0.9588], ["In", 0.4287, 0.8421, 0.6316], ["O", 0.5448, 0.9952, 0.8983], ["O", 0.7682, 0.6398, 0.6272], ["O", 0.8018, 0.857, 0.7716], ["O", 0.2698, 0.8039, 0.4946], ["Ti", 0.6448, 0.5843, 0.5146], ["In", 0.1276, 0.3391, 0.7844], ["O", 0.0719, 0.9413, 0.7176], ["O", 0.9807, 0.7401, 0.5106], ["In", 0.9034, 0.1493, 0.8436]]}, "definitions": "The barrier for holes is the channel's valence edge less the insulator's, and that for electrons is the insulator's conduction edge less the channel's. By our own rule, the glass's valence edge passes over one filled level for every 20 anions, which in oxides usually puts it 0.2 to 0.7 eV under the highest, and with nitrogen can put it further. Its conduction edge passes over up to as many empty levels that are spread over fewer than ten atoms.", "notes_on_the_results": {"caveats": ["The channel has next to no gap in this calculation, and any that the real one has would lower the barrier for electrons."]}, "run_times": ["r²SCAN and HSE06 on the channel's crystal in our DFT code (8 atoms): 55 s on 16 vCPUs (Intel Xeon).", "melt, quench and vibrations of the glass with PET-MAD, 6 runs (110 atoms): 2,303 to 4,123 s each on 4 vCPUs (AMD EPYC).", "r²SCAN relaxation of the glass in our DFT code, 6 runs (110 atoms): 194 to 642 s each on 16 vCPUs (AMD EPYC).", "levels of the glass in our DFT code, once with HSE06 and twice with dielectric-dependent PBE0, 6 runs (110 atoms): 297 to 494 s each on 16 vCPUs (AMD EPYC).", "melt and quench of the insulator on the channel with PET-MAD, 10 runs (247 atoms): 1,132 to 3,773 s each on 16 vCPUs (AMD EPYC).", "r²SCAN relaxation of the stack in our DFT code, 10 runs (247 atoms): 368 to 1,317 s each on 16 vCPUs (AMD EPYC, Intel Xeon)."]}